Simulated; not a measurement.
{"series": "The ions of GeMe₄₋ₙEtₙ, in the gas", "what_changes": "the number of Me ligands that Et replaces, n", "about": "These values are gathered from the members' own records, and the series may have further members that aren't given here. A pair of members is compared in the methods that have both. The methods disagree on it if two put it in opposite orders, each by more than any stated margin, and it's otherwise too close to tell if one is within that margin. Signs are counted likewise. A percentage is null where the mean size is within the margin. Agreement between methods doesn't show that they're right.", "quantities": [{"quantity": "the vertical ionisation energy, in eV", "methods_and_checks": ["Single points in PySCF, in a triple-zeta basis with diffuse functions (quadruple zeta for CCSD(T)), on ωB97X-D3(BJ) structures, with a shared spin–orbit shift and, unless the value is vertical, zero-point energy. A member may never have been made. The check that follows covers only the members that are marked as within it. On 58 measured vertical ionisation energies of main-group molecules (all closed-shell, and mostly halides, hydrides and organics), ωB97M-V is off by a mean of 0.14 eV (1.3%), which passes the limit of 3% that was set beforehand, as do its trends."], "members": [{"member": "GeMe4", "ωB97M-V": 10.07, "PBE0-D3(BJ)": 9.83, "r²SCAN-D4": 9.64, "B2GP-PLYP-D3(BJ)": 10.06, "CCSD(T)": 10.24}, {"member": "GeMe3Et", "ωB97M-V": 9.61, "PBE0-D3(BJ)": 9.39, "r²SCAN-D4": 9.23, "B2GP-PLYP-D3(BJ)": 9.59, "CCSD(T)": 9.74}, {"member": "GeEt4", "ωB97M-V": 9.3, "PBE0-D3(BJ)": 8.96, "r²SCAN-D4": 8.71, "B2GP-PLYP-D3(BJ)": 9.21}], "agreement": {"margin": 0.05, "all methods": {"on_each_member's_sign": {"agree": 3, "disagree": 0}, "on_each_pair's_order": {"agree": 3, "disagree": 0}}, "PBE0-D3(BJ) against ωB97M-V": {"on_each_member's_sign": {"agree": 3, "disagree": 0}, "on_each_pair's_order": {"agree": 3, "disagree": 0}, "mean_difference": -0.267, "mean_absolute_difference_as_percent_of_the_mean_size": 2.8, "mean_absolute_difference_in_changes_between_members_as_percent_of_their_mean_size": 15.6}, "r²SCAN-D4 against ωB97M-V": {"on_each_member's_sign": {"agree": 3, "disagree": 0}, "on_each_pair's_order": {"agree": 3, "disagree": 0}, "mean_difference": -0.467, "mean_absolute_difference_as_percent_of_the_mean_size": 4.8, "mean_absolute_difference_in_changes_between_members_as_percent_of_their_mean_size": 27.3}, "B2GP-PLYP-D3(BJ) against ωB97M-V": {"on_each_member's_sign": {"agree": 3, "disagree": 0}, "on_each_pair's_order": {"agree": 3, "disagree": 0}, "mean_difference": -0.04, "mean_absolute_difference_as_percent_of_the_mean_size": 0.4, "mean_absolute_difference_in_changes_between_members_as_percent_of_their_mean_size": 10.4}, "CCSD(T) against ωB97M-V": {"on_each_member's_sign": {"agree": 2, "disagree": 0}, "on_each_pair's_order": {"agree": 1, "disagree": 0}, "mean_difference": 0.15, "mean_absolute_difference_as_percent_of_the_mean_size": 1.5, "mean_absolute_difference_in_changes_between_members_as_percent_of_their_mean_size": 8.7}}}, {"quantity": "the adiabatic ionisation energy, in eV", "methods_and_checks": ["Single points in PySCF, in a triple-zeta basis with diffuse functions (quadruple zeta for CCSD(T)), on ωB97X-D3(BJ) structures, with a shared spin–orbit shift and, unless the value is vertical, zero-point energy. A member may never have been made. Each ion has the lowest form that any start reached. Other isomers weren't searched for, and may lie lower. The check that follows covers only the members that are marked as within it. On 34 measured adiabatic ionisation energies of main-group molecules (mostly small hydrides, halides and alkyls, and none of Ga, In, Sn or Zn), ωB97M-V is off by a mean of 0.16 eV (1.6%), which passes the limit of 3% that was set beforehand, as do its trends."], "members": [{"member": "GeMe4", "ωB97M-V": 8.99, "PBE0-D3(BJ)": 8.87, "r²SCAN-D4": 8.77, "B2GP-PLYP-D3(BJ)": 8.97, "CCSD(T)": 9.11}, {"member": "GeMe3Et", "ωB97M-V": 8.5, "PBE0-D3(BJ)": 8.36, "r²SCAN-D4": 8.25, "B2GP-PLYP-D3(BJ)": 8.5, "CCSD(T)": 8.66}, {"member": "GeEt4", "ωB97M-V": 8.33, "PBE0-D3(BJ)": 8.16, "r²SCAN-D4": 8.05, "B2GP-PLYP-D3(BJ)": 8.31}], "agreement": {"margin": 0.05, "all methods": {"on_each_member's_sign": {"agree": 3, "disagree": 0}, "on_each_pair's_order": {"agree": 3, "disagree": 0}}, "PBE0-D3(BJ) against ωB97M-V": {"on_each_member's_sign": {"agree": 3, "disagree": 0}, "on_each_pair's_order": {"agree": 3, "disagree": 0}, "mean_difference": -0.143, "mean_absolute_difference_as_percent_of_the_mean_size": 1.7, "mean_absolute_difference_in_changes_between_members_as_percent_of_their_mean_size": 7.6}, "r²SCAN-D4 against ωB97M-V": {"on_each_member's_sign": {"agree": 3, "disagree": 0}, "on_each_pair's_order": {"agree": 3, "disagree": 0}, "mean_difference": -0.25, "mean_absolute_difference_as_percent_of_the_mean_size": 2.9, "mean_absolute_difference_in_changes_between_members_as_percent_of_their_mean_size": 9.1}, "B2GP-PLYP-D3(BJ) against ωB97M-V": {"on_each_member's_sign": {"agree": 3, "disagree": 0}, "on_each_pair's_order": {"agree": 3, "disagree": 0}, "mean_difference": -0.0133, "mean_absolute_difference_as_percent_of_the_mean_size": 0.2, "mean_absolute_difference_in_changes_between_members_as_percent_of_their_mean_size": 3.0}, "CCSD(T) against ωB97M-V": {"on_each_member's_sign": {"agree": 2, "disagree": 0}, "on_each_pair's_order": {"agree": 1, "disagree": 0}, "mean_difference": 0.14, "mean_absolute_difference_as_percent_of_the_mean_size": 1.6, "mean_absolute_difference_in_changes_between_members_as_percent_of_their_mean_size": 8.2}}}, {"quantity": "the peak of the total cross section for ionisation by electrons, in Å²", "methods_and_checks": ["The binary-encounter-Bethe (BEB) model, on PySCF's Hartree–Fock orbitals with its threshold moved to DFT's ionisation energy, or on G₀W₀'s levels from ωB97X-D3(BJ). Both have core potentials beyond Ne. On 13 measured peak cross sections of main-group molecules (etchants, CO2 and halides of Si, Ga, Ge and Sn), BEB on Hartree–Fock's levels is off by a mean of 1.54 Å² (20.6%), and it misses the limits that were set beforehand (20% in values, 50% in their differences, and 85% of those with the right sign). On those 13, BEB on G₀W₀'s levels is off by 22.7%, and misses the limits too. On 7 more (alcohols, oxides of nitrogen and C2H2), which are too few to judge, the two are off by 12.5% and 20.6%, or 16.1% and 19.5% with a rough value for SiMe4."], "members": [{"member": "GeMe4", "BEB on Hartree–Fock's levels": 15.8, "BEB on G₀W₀'s levels": 16.8}, {"member": "GeMe3Et", "BEB on Hartree–Fock's levels": 17.9, "BEB on G₀W₀'s levels": 19.8}, {"member": "GeEt4", "BEB on Hartree–Fock's levels": 26.3, "BEB on G₀W₀'s levels": 28.7}], "agreement": {"BEB on G₀W₀'s levels against BEB on Hartree–Fock's levels": {"on_each_member's_sign": {"agree": 3, "disagree": 0}, "on_each_pair's_order": {"agree": 3, "disagree": 0}, "mean_difference": 1.77, "mean_absolute_difference_as_percent_of_the_mean_size": 8.8, "mean_absolute_difference_in_changes_between_members_as_percent_of_their_mean_size": 13.3}}}, {"quantity": "the mean static electronic polarisability, in Å³", "methods_and_checks": ["ωB97M-V without its VV10 term, in PySCF, with all electrons in x2c-TZVPPall and diffuse functions. The polarisability is the electronic part alone, from the dipole in small static fields. The check that follows covers only the members that are marked as within it. On 16 measured polarisabilities (of hydrides, halides, three metallocenes and OsO4), ωB97M-V is off by a mean of 0.31 Å³ (3.6%), which passes the limit of 6% that was set beforehand, as do its trends."], "members": [{"member": "GeMe4", "ωB97M-V": 12.4}, {"member": "GeMe3Et", "ωB97M-V": 14.1}, {"member": "GeEt4", "ωB97M-V": 19.4}]}]}